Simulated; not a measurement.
{"formula": "Pb5SeS4", "space_group": "I4/mmm", "property": "refractive index and optical absorption", "method": {"name": "r²SCAN with spin–orbit coupling, by independent particles, with the shift that would give HSE06's gap without the coupling, and without excitons, local fields or phonons", "program": "dft"}, "notes": ["Optical spectrum by independent particles, in the DFT code with r²SCAN and spin–orbit coupling, on the structure that r²SCAN+rVV10 relaxed, without excitons, local fields or phonons. Each transition is smeared by 0.1 eV, which limits how well an onset is placed.", "The remaining notes are on the crystal's structure and ground state.", "The ground state's two gaps alone don't show whether spin–orbit coupling has inverted the bands.", "Without spin–orbit coupling, the gap in r²SCAN+rVV10 of a compound of Pb, Bi or Po can be far wider than the real one, as it is in PbTe and Bi₂Te₃.", "With spin–orbit coupling a gap in r²SCAN+rVV10 is usually too narrow, unless the bands are inverted, so it needn't be nearer the real one than the gap without."], "caution": "Some of these results are doubtful; see the notes after them.", "values": {"refractive_index_at_589_nm": null, "onset_of_direct_absorption_at_1_per_μm_eV": null}, "structure": {"cell": {"a": 4.232, "c": 29.909}, "sites": [["Pb", "2a", 0, 0, 0], ["Pb", "4e", 0, 0, 0.2], ["Pb", "4e", 0, 0, 0.3978], ["Se", "2b", 0, 0, 0.5], ["S", "4e", 0, 0, 0.1007], ["S", "4e", 0, 0, 0.2993]], "relaxed_in": "r²SCAN+rVV10", "starting_structure": "a calculated one from the Alexandria database"}, "ground_state": {"method": "r²SCAN+rVV10", "program": "dft", "energy_above_hull_meV_per_atom": 6, "magnetic_order": "none"}, "notes_on_the_results": {"notes": ["Since the unshifted direct gap with the coupling is so narrow, none of the figures in these notes is given as a value.", "Every transition is moved up by 0.16 eV, which without the coupling would make the least direct gap 0.73 eV, as in HSE06. The coupling narrows r²SCAN's least direct gap by 0.49 eV, to 0.08 eV, which the shift makes 0.24 eV. It narrows r²SCAN's band gap by 0.49 eV, and the same change turns the 0.73 eV in HSE06 into 0.24 eV.", "Averaged over polarisations, absorption reaches 1 per μm (10⁴ cm⁻¹) at 0.24 eV, which is at the band gap of 0.24 eV, and 10 per μm at 1.25 eV. At 589 nm (2.10 eV) it is 31 per μm.", "Up to 7 eV, the mean ε₂, smoothed by 0.1 eV, has a peak of 29 at 3.1 eV.", "With the ions held, the mean permittivity is 30.33 in the static limit, for a long-wave index of 5.51 and a birefringence of 0.114. At 589 nm the mean refractive index is 4.50 (4.53 across c and 4.45 along c), with a birefringence of 0.076. That photon's energy lies above the direct gap, so the index there is the real part of a complex one, and can change fast with the wavelength. The mean index rises by 0.2294 from 656 to 486 nm, for an Abbe number of 15.3, which doesn't count, since the crystal absorbs at or near those wavelengths.", "Sunlight (AM1.5G) offers 69.0 mA/cm² above the band gap of 0.24 eV, of which a film 500 nm thick on a mirror, with no reflection at its front, absorbs 68.5. With only the radiative loss of a perfect absorber with that gap, the film's efficiency would be 2.6%.", "Without the coupling, by the same functional and shift, absorption would reach 1 per μm at 0.89 eV, which is 0.16 eV above its band gap of 0.73 eV; at 589 nm the absorption would be 14 per μm and the index 4.68; the film's efficiency would be 20.7%.", "The shift exceeds the unshifted direct gap with the coupling, so the strength of the absorption near the edge is uncertain. With the coupling the unshifted direct gap is under 0.15 eV. In this sum one k-point at so narrow a gap stands for its whole cell of the mesh, or is missed, so the absorption near the edge and the permittivity can be out several times over."], "on_the_method": {"known_error": "Our tests don't cover a spectrum that fails its checks."}}, "run_times": {"this_property": ["r²SCAN single point, 2 runs (10 atoms): 11 s (49 k-points) and 26 s (243 k-points) on 4 vCPUs (Intel Xeon).", "r²SCAN single point with band energies (10 atoms, 128 k-points, bands at 76 k-points): 10 s on 16 vCPUs (Intel Xeon).", "r²SCAN single point with band energies, 2 runs (10 atoms, 128 k-points): 24 s (bands at 24 k-points) and 27 s (bands at 27 k-points) on 4 vCPUs (Intel Xeon).", "HSE06 single point with band energies (10 atoms, 81 k-points, bands at 1 k-point): 31 s on 16 vCPUs (Intel Xeon).", "r²SCAN+SOC single point with band energies (10 atoms, 81 k-points, with a search for the band edges over many further k-points): 43 s on 16 vCPUs (Intel Xeon).", "r²SCAN+SOC ground state and band symmetries (10 atoms, 6×6×6 k-mesh): 72 s on 16 vCPUs (Intel Xeon).", "r²SCAN+SOC single point with independent-particle optics (10 atoms, 200 k-points, 5,400-point k-mesh for the optics, 208 bands): 12 min on 16 vCPUs (Intel Xeon).", "r²SCAN single point with independent-particle optics (10 atoms, 200 k-points, 5,400-point k-mesh for the optics, 104 bands): 91 s on 16 vCPUs (Intel Xeon).", "r²SCAN single point with independent-particle optics (10 atoms, 144 k-points, 104 bands, k·p interpolation between the k-points): 3.1 min on 4 vCPUs (Intel Xeon).", "Together these used 4.6 vCPU-hours."]}}